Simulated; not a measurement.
{"formula": "ZnNi(CN)4", "space_group": "P4_2/mcm", "property": "large polarons", "method": {"name": "r²SCAN, by Fröhlich's model and Feynman's solution of it, from the band masses, the Born charges and the vibrations at Γ", "program": "dft", "known_error": "In our tests on six simple semiconductors and halides, the electrons' coupling lay within 20% of the value that follows from measurements in five (listed by Devreese, arXiv:cond-mat/0004497) and was half of it in CuCl (whose measured phonon we took from memory), and holes, edges of d or f bands and compounds of Pb, Bi or Po weren't tested."}, "notes": ["Masses are in electron masses, at the polar phonons' energy from each band edge, and α is the Fröhlich coupling. The model leaves out short-range forces, which can trap a carrier whatever its α.", "The remaining notes are on the crystal's structure and ground state.", "The gap in r²SCAN is typically 20 to 30% too narrow, by our tests."], "structure": {"cell": {"a": 5.231, "c": 12.982}, "sites": [["Zn", "2b", 0, 0, 0.25], ["Ni", "2c", 0.5, 0.5, 0], ["C", "8o", 0.3242, 0.3242, 0.0989], ["N", "8o", 0.2108, 0.2108, 0.1603]], "relaxed_in": "r²SCAN", "starting_structure": "a calculated one from the Open Quantum Materials Database"}, "values": {"electron_frohlich_coupling": 2.49, "electron_polaron_binding_meV": 96, "electron_polaron_mass_m_e": 4.1, "hole_frohlich_coupling": null, "hole_polaron_binding_meV": null, "hole_polaron_mass_m_e": null, "mean_longitudinal_polar_phonon_meV": 37}, "ground_state": {"method": "r²SCAN", "program": "dft", "energy_above_hull_meV_per_atom": 239, "magnetic_order": "none"}, "notes_on_the_results": {"notes": ["ε∞ is 2.68 and ε₀ is 3.45, and 1/ε∞ − 1/ε₀, as a mean over directions, is 0.0834. The longitudinal polar modes that screen most lie between 26 and 61 meV.", "Electrons, at Z: the conductivity mass is 2.5, and α uses ⟨√m⟩² = 2.2, over 2 bands. Summed over the polar modes, α is 2.49, and with a mean phonon of 37 meV the length √(ħ/2mω) is 6.8 Å. The polaron is bound by 95.7 meV, and its mass is 4.1. The bands' mixing, which is left out, would make the polaron heavier. By direction and band, the masses run from about 1.2 to 4.1 or more, so one mass stands for them only roughly. The band is no ellipsoid, and by a rough estimate its warping could change the polaron's mass by a tenth to a fifth. Another valley at A, 0.13 eV further from the gap, is left out.", "Holes, at M: by our interpolation, one of their bands is flat, or curves the other way, in some direction, so no mass is given, and the model isn't applied.", "Each band within 0.12 eV of an edge is calculated out to 0.4 Å⁻¹ from it, and interpolated smoothly between the calculated directions. The conductivity mass is from the carriers' mean squared speed in those bands, by Boltzmann's weights. Their kT is set to two fifths of the phonons' energy, so that a parabolic band's current would be carried at that energy.", "For the coupling and the range of masses, a band is taken as a parabola in each direction, which understates α and the polaron's mass where it flattens further out. Where it doesn't reach the phonons' energy, the parabola is fitted where it comes nearest to that, and is rough. In the coupling, a split-off band counts by its Boltzmann factor at 300 K, or is left out if it's over 0.04 eV away and flat in some direction. A polaron's mass is the conductivity mass times the factor that Feynman's whole solution gives for the ellipsoid that best fits its band."]}, "run_times": {"this_property": ["r²SCAN DFPT Γ-point phonons, permittivity and Born charges with their ground state (20 atoms, 32 k-points, further k-points of its own for the field's response): 35 s on 16 vCPUs (AMD EPYC).", "r²SCAN single point with band energies, 2 runs (20 atoms, 32 k-points, bands at 49 k-points): 9 to 11 s each on 16 vCPUs (AMD EPYC).", "r²SCAN single point with band energies, 3 runs (20 atoms, 32 k-points, bands at 3 k-points): 10 to 11 s each on 4 vCPUs (AMD EPYC), summing to 32 s.", "Together these used 17 vCPU-minutes."]}}